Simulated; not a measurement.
{"formula": "Sr6Y2Al4O15", "space_group": "C2", "property": "point defect", "of": {"defect": "interstitial H"}, "method": {"name": "r²SCAN supercell at one k-point, searched from several starting structures in PBEsol, corrected for its size, and set against HSE06's band edges", "program": "VASP 6.6.1, with our DFT code for the band edges and the permittivity, and pydefect 0.10.1 for the correction", "known_error": "Hydrogen's levels were 0.07 eV from measured ones on average in eight semiconductors, though in wide gaps it came out deep where a shallow state is also seen; formation energies were 0.5 eV off for Schottky and Frenkel pairs, nearly all in halides, and a like calculation of neutral oxygen vacancies was 0.8 eV off."}, "notes": ["Charges from +1 to −1 were calculated, in a supercell of 81 atoms whose images lie 9.6 Å apart. There, at one k-point, VASP relaxed eleven defect structures with PBEsol, and then, with r²SCAN, the best at each charge that the defect held. A relaxation stops, often at its first step in the second functional, once it is predicted to gain under 4 meV more in the first or 8 meV in the second, and that gain is counted. One that runs out of steps may have up to 50 meV left. The size correction (after Kumagai and Oba) uses a static permittivity of 12 to 21 by axis.", "Only a few of its possible places were calculated, so a lower one may have been missed. Only the nearest neighbours are listed, so longer bonds may be left out. HSE06 often makes so wide a gap too narrow, by a few tenths of an eV or, in the widest, by over 2 eV, so levels may lie further from one edge or both than is given, and one just inside the true gap may be missed. The edges' error also passes into the formation energies of charged states, and of those with a shallow or localised carrier.", "The remaining notes are on the crystal's structure and ground state.", "The gap in r²SCAN is typically 20 to 30% too narrow, by our tests."], "caution": "Some of these results are doubtful; see the notes after them.", "structure": {"cell": {"a": 17.58, "b": 5.733, "c": 7.697, "beta": 90.75}, "sites": [["Sr", "2a", 0, 0, 0], ["Sr", "2b", 0, 0.9351, 0.5], ["Sr", "4c", 0.1591, 0.5644, 0.9671], ["Sr", "4c", 0.1733, 0.5451, 0.5042], ["Y", "4c", 0.157, 0.0404, 0.2463], ["Al", "4c", 0.0131, 0.5004, 0.2267], ["Al", "4c", 0.1907, 0.0521, 0.7561], ["O", "2a", 0, 0.5037, 0], ["O", "4c", 0.0432, 0.2159, 0.272], ["O", "4c", 0.0706, 0.6136, 0.6918], ["O", "4c", 0.0883, 0.7039, 0.2589], ["O", "4c", 0.1371, 0.0324, 0.9481], ["O", "4c", 0.1592, 0.0398, 0.5372], ["O", "4c", 0.2399, 0.3199, 0.7667], ["O", "4c", 0.2393, 0.3293, 0.2269]], "relaxed_in": "r²SCAN", "starting_structure": "a calculated one from the Materials Project"}, "values": {"host_band_gap_eV": 5.72, "stable_charges": [1, -1], "transition_levels": [{"charges": "+1/-1", "above_valence_band_eV": 3.8, "below_conduction_band_eV": 1.93}], "formation_energy_with_fermi_level_at_valence_band_top_eV": {"+1": -2.27, "-1": 5.32}, "formation_energy_with_fermi_level_in_mid_gap_eV": 0.59, "growth_for_these_energies": {"favours_the_defect": "most", "chemical_potentials_from_elements_at_0_K_eV": {"H": -0.71}, "in_equilibrium_with": ["H₂ gas at 1000 K and 1 bar"]}}, "ground_state": {"method": "r²SCAN", "program": "our DFT code", "energy_above_hull_meV_per_atom": 0, "magnetic_order": "none"}, "notes_on_the_results": {"notes": ["Aligned by the mean electrostatic potential, HSE06's valence-band top lies 0.77 eV below r²SCAN's, and its conduction-band bottom 0.14 eV above r²SCAN's, whose gap is 4.82 eV with the supercell's settings. Unless it is said below, a deep level stays put while those edges move, so its depth changes by that edge's shift.", "The level (+1/−1) takes more than one electron at once (negative U), and there the charge 0 lies 0.61 eV higher.", "At a charge of +1, it has 1 O at 0.99 Å. At a charge of −1, it has 2 Al at 1.84 to 2.55 Å and 2 Sr at 2.64 Å.", "These further numbers aren't settled. The distortion that traps the electron costs 3.19 eV, so that its light would peak at 1.22 eV.", "With the Fermi level at the valence-band top, the formation energy is 2.13 eV at a charge of 0. By these runs that charge is never stable.", "H₂ is taken as no richer than at 1000 K and 1 bar, and all else is at 0 K. Steam and hydrogen's other gaseous compounds are counted only as solids at 0 K, so in a crystal that hydrogen reduces easily the true formation energy is higher. With the Fermi level less than 2.27 eV above the valence-band top, or less than 0.40 eV below the conduction-band bottom, its energy is below zero, so it would form until it had pushed the Fermi level back."]}, "run_times": {"this_property": ["Our DFT code, r²SCAN single point (27 atoms, 24 k-points): 18 s on 4 vCPUs (Intel Xeon).", "Our DFT code, HSE06 single point with band energies (27 atoms, 15 k-points, bands at 3 k-points): 6.9 min on 16 vCPUs (Intel Xeon).", "Our DFT code, r²SCAN single point with band energies (27 atoms, 50 k-points, bands at 4 k-points): 35 s on 16 vCPUs (Intel Xeon).", "Our DFT code, r²SCAN DFPT Γ-point phonons, permittivity and Born charges with their ground state (27 atoms, 24 k-points, 48-point k-mesh for the field's response in a reduced basis): 33 min on 16 vCPUs (Intel Xeon).", "pydefect, finite-size charge corrections, 19 runs: 2 to 4 s each on 4 vCPUs (AMD EPYC), summing to 50 s.", "Its runs, timed or not, include those on the perfect crystal, and any on an element, but not those behind its hull of competing phases."]}}